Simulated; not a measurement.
{"formula": "Ca2Cu2Sn", "space_group": "Immm", "property": "optical response and colour of a metal", "method": {"name": "r²SCAN", "program": "dft", "known_error": "In our tests on 21 metals, its reflectance near 633 nm missed the measured one by 4 percentage points in the median, but by 19 to 28 in copper, TiN and AuAl₂, and in an earlier test by 38 in VN."}, "notes": ["The spectrum is that of independent particles, without local fields or spin–orbit coupling. The free electrons' damping isn't calculated, but taken as 0.1 eV. The transitions between bands are smeared by 0.1 eV, and their lifetimes, which would smooth peaks and dips, are left out.", "A reflectance is a flat surface's at normal incidence, and the colour is that of its mirror reflection in daylight. They and ε are means over polarisations. The film is free-standing and has that mean ε, and the sunlight is AM1.5G. The sphere is far smaller than the wavelength, and a value for a range is a mean over photon energy.", "r²SCAN puts the filled d bands of Cu too high, so any transitions from them begin too low, in a true metal by some tenths of an eV.", "The lowest plasmon is taken as the first energy at which ε₁ rises through zero with an ε₂ under 2, or under 5 if that zero is sharp. The strongest peak of energy loss can lie far higher. Over 8 eV ε₁ often grazes zero, so the plasmon can be many eV wide, and another zero could have counted. Its energy hasn't been tested against measurement."], "values": {"unscreened_plasma_energy_of_free_electrons_eV": 3.25, "least_unscreened_plasma_energy_over_polarisations_eV": 3.05, "polarisation_of_plasmon_and_onset": "along a", "lowest_plasmon_eV": 11.91, "interband_onset_eV": null, "reflectance_percent": {"450 nm": 50, "550 nm": 60, "633 nm": 66, "650 nm": 67}, "permittivity_at_633_nm": {"ε1": -13, "ε2": 21}, "interband_ε2": {"0.5 eV": 16, "0.75 eV": 20, "1 eV": 22, "1.25 eV": 37, "1.5 eV": 36, "2 eV": 19, "3 eV": 7.6, "5 eV": 6.0}, "plasmonic_quality_−ε1/ε2_at_633_nm": 0.63, "colour_CIELAB": {"L*": 82, "a*": 0, "b*": 9, "C*": 9}, "sunlight_absorbed_by_an_opaque_piece_percent": 41, "daylight_through_a_10_nm_film_percent": 30, "width_of_hyperbolic_range_eV": 0.0, "absorption_of_a_small_sphere_in_water_um2_per_um3": {"400 to 700 nm": 23, "700 to 1350 nm": 3.7}, "mean_interband_ε2_from_800_to_2500_nm": 26}, "structure": {"cell": {"a": 4.456, "b": 5.624, "c": 8.726}, "sites": [["Ca", "4i", 0, 0, 0.2997], ["Cu", "4g", 0, 0.2813, 0], ["Sn", "2b", 0, 0.5, 0.5]], "relaxed_in": "r²SCAN", "starting_structure": "a calculated one from the Alexandria database"}, "ground_state": {"method": "r²SCAN", "program": "dft", "energy_above_hull_meV_per_atom": 71, "magnetic_order": "none"}, "notes_on_the_results": {"notes": ["The free electrons' plasma energy is 3.25 eV (3.5 along a, 3.0 along b and 3.1 along c). The plasmon is given for light polarised along a, where the crystal conducts best. That polarisation's ε₁ first rises through zero at 0.70 eV, but with an ε₂ of 19 that is too damped to count as a plasmon. The lowest zero that is sharp, or has little loss, is the plasmon at 11.91 eV.", "Up to 8 eV, the mean ε₂ of the transitions between bands has a local peak of 36 at 1.4 eV. For light polarised along a, the ε₂ of the transitions between bands is already over 1 at 0.3 eV, the lowest energy that is looked at, so no onset is given. A clear window, in which it stays under 1 just above the plasmon, is looked for only where the plasmon lies under 5 eV.", "At 633 nm, by axis, ε is −16 + 31i along a, −19 + 23i along b and −4.1 + 8.4i along c. Depending on the polarisation, it reflects 71% along a, 74% along b and 52% along c, a contrast of 21 points by the unrounded values.", "The absorption of a small sphere of it in water has no strong, clear peak between 0.5 and 5 eV, but rises to 75 μm² per μm³ by 5 eV. The sphere's plasmon needs ε₁ near −3.5 and a small ε₂.", "From 3.30 eV to 4.40 eV, ε₁ is negative for one polarisation and positive for another, and that is the widest of several such stretches. But to count as hyperbolic it has to be larger in size than ε₂ in both, and no such range is 0.05 eV wide. Within that stretch it comes nearest at 4.08 eV, where ε is −3.6 + 7.6i along a, −2.0 + 4.2i along b and 1.8 + 6.8i along c."]}, "run_times": {"this_property": ["r²SCAN single point with independent-particle optics (5 atoms, 576 k-points, 288-point k-mesh for the optics, 80 bands, k·p interpolation between the k-points): 50 s on 4 vCPUs (AMD EPYC)."]}}